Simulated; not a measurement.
{"formula": "SbPS4", "space_group": "P-1", "property": "point defect", "of": {"defect": "interstitial Sb"}, "method": {"name": "HSE06 supercell at one k-point, with the atoms held where r²SCAN+rVV10 left them after a search in PBEsol, and corrected for its size", "program": "VASP 6.6.1, with our DFT code for the band gap and the permittivities, and pydefect 0.10.1 for the correction", "known_error": "This sort of defect wasn't checked systematically, but donors' levels deeper than 0.1 eV were 0.3 eV from measured ones on average, and anion vacancies' 0.5 eV."}, "notes": ["Charges from +3 to −1 were calculated, in a supercell of 144 atoms whose images lie 12.6 Å apart. There, at one mean-value k-point, away from Γ, VASP relaxed 19 defect structures with PBEsol, and then, with r²SCAN+rVV10, the best at each charge that the defect held. A relaxation stops, often at its first step in the second functional, once it is predicted to gain under 4 meV more in the first or 8 meV in the second, and that gain is counted. One that runs out of steps may have up to 50 meV left. The size correction (after Kumagai and Oba) uses a static permittivity of 7 to 22 by axis.", "The search stops at a charge of +3, though the defect has more electrons to lose. So a level may be missing where the Fermi level is low.", "The remaining notes are on the crystal's structure and ground state.", "The gap in r²SCAN+rVV10 is typically 20 to 30% too narrow, by our tests."], "caution": "Some of these results are doubtful; see the notes after them.", "structure": {"cell": {"a": 6.322, "b": 13.014, "c": 22.477, "alpha": 89.91, "beta": 90.07, "gamma": 93.39}, "sites": [["Sb", "2i", 0.085, 0.4965, 0.3203], ["Sb", "2i", 0.1194, 0.773, 0.0878], ["Sb", "2i", 0.1436, 0.9837, 0.342], ["Sb", "2i", 0.3522, 0.9945, 0.8212], ["Sb", "2i", 0.385, 0.2706, 0.5869], ["Sb", "2i", 0.4142, 0.4834, 0.8418], ["P", "2i", 0.066, 0.4323, 0.1751], ["P", "2i", 0.114, 0.7965, 0.4467], ["P", "2i", 0.1411, 0.023, 0.1287], ["P", "2i", 0.3572, 0.9337, 0.6752], ["P", "2i", 0.3999, 0.2946, 0.9451], ["P", "2i", 0.4267, 0.5197, 0.6295], ["S", "2i", 0.0066, 0.5787, 0.1997], ["S", "2i", 0.0317, 0.76, 0.3612], ["S", "2i", 0.0502, 0.9126, 0.1895], ["S", "2i", 0.1194, 0.9032, 0.8997], ["S", "2i", 0.1548, 0.1983, 0.5022], ["S", "2i", 0.1578, 0.9253, 0.6037], ["S", "2i", 0.189, 0.1911, 0.9845], ["S", "2i", 0.2133, 0.6468, 0.8476], ["S", "2i", 0.2424, 0.6308, 0.6615], ["S", "2i", 0.1953, 0.8671, 0.7469], ["S", "2i", 0.2645, 0.4458, 0.5601], ["S", "2i", 0.2671, 0.4364, 0.943], ["S", "2i", 0.211, 0.3665, 0.2474], ["S", "2i", 0.282, 0.938, 0.4431], ["S", "2i", 0.2838, 0.9471, 0.0599], ["S", "2i", 0.2626, 0.424, 0.1036], ["S", "2i", 0.301, 0.6949, 0.4873], ["S", "2i", 0.2962, 0.4068, 0.3998], ["S", "2i", 0.3539, 0.1345, 0.1595], ["S", "2i", 0.3331, 0.7017, 0.0025], ["S", "2i", 0.3852, 0.1469, 0.348], ["S", "2i", 0.4526, 0.0795, 0.7004], ["S", "2i", 0.4726, 0.2599, 0.8594], ["S", "2i", 0.4906, 0.409, 0.6901]], "relaxed_in": "r²SCAN+rVV10", "starting_structure": "a measured one from the Crystallography Open Database"}, "values": {"host_band_gap_eV": 2.75, "stable_charges": [3, 0, -1], "further_charges_may_be_stable": true, "transition_levels": [{"charges": "+3/0", "above_valence_band_eV": 1.46, "below_conduction_band_eV": 1.29}, {"charges": "0/-1", "above_valence_band_eV": 1.58, "below_conduction_band_eV": 1.16}]}, "ground_state": {"method": "r²SCAN+rVV10", "program": "our DFT code", "energy_above_hull_meV_per_atom": 0, "magnetic_order": "none"}, "notes_on_the_results": {"notes": ["VASP then ran HSE06 on five of the defect's structures and on the perfect cell, with the atoms held. Those are the states that were stable in r²SCAN or might become so, and the hybrid hasn't tested any other charge. The valence-band top is the perfect cell's highest level, moved by r²SCAN's step from its k-point to the true top, and the gap of 2.7 eV is HSE06's by our DFT code. These values leave out spin–orbit coupling, which narrows the ground state's gap by 0.04 eV.", "As the Fermi level rises through the gap, the defect's charge goes from +3 to 0, then −1. (+3/0) lies 1.46 eV above the valence-band top and 1.29 eV below the conduction-band bottom. It takes more than one electron at once (negative U), and there the charge +2 lies 0.16 eV higher and +1 lies 0.18 eV higher. (0/−1) lies 1.58 eV above the valence-band top and 1.16 eV below the conduction-band bottom.", "Counting from the valence-band top, the study from r²SCAN+rVV10's energies, in the same gap, has (+3/−1) at 1.45 eV.", "At a charge of +3, it has 5 S at 2.51 to 2.99 Å. At a charge of 0, with one unpaired electron and 61% of the atoms' spin on one Sb, it has 2 S at 2.43 to 2.53 Å, and 4 S atoms have moved 0.7 to 0.9 Å off their sites. At a charge of −1, it has 1 S at 2.37 Å and 1 P at 2.60 Å, and one S atom has moved 2.2 Å away from it.", "Each charge's spin was chosen at a k-point that splits degenerate levels, and in PBEsol unless another came close there, so a higher one may be the true one. Only its likeliest places were calculated, so a lower one may have been missed. At a charge of −1 it has pushed one S so far that it may have taken that atom's site, and left that atom as the interstitial. The two may then cost less apart. Only the nearest neighbours are listed, so longer bonds may be left out.", "HSE06 often makes so wide a gap too narrow, by a few tenths of an eV or, in the widest, by over 2 eV, so levels may lie further from one edge or both than is given, and one just inside the true gap may be missed."]}, "run_times": {"this_property": ["Our DFT code, r²SCAN single point, 2 runs (72 atoms): 3 s (6 k-points) and 3 s (24 k-points) on one H100 GPU.", "Our DFT code, r²SCAN single point with band energies, 3 runs (72 atoms, 6 k-points): from 24 s (bands at 14 k-points) to 55 s (bands at 32 k-points) on 16 vCPUs (AMD EPYC), summing to 2.2 min.", "Our DFT code, r²SCAN single point with band energies (72 atoms, 12 k-points, bands at 4 k-points): 4 s on one H100 GPU.", "Our DFT code, HSE06 single point (72 atoms, 4 k-points): 5.5 min on 32 vCPUs (AMD EPYC).", "Our DFT code, r²SCAN DFPT Γ-point phonons, permittivity and Born charges with their ground state (72 atoms, 8 k-points, further k-points of its own for the field's response): 53 min on 16 vCPUs (Intel Xeon).", "pydefect, finite-size charge corrections, 25 runs: 2 to 5 s each on 4 vCPUs, summing to 75 s.", "Its runs, timed or not, include those on the perfect crystal, and the semilocal search for the defect's structures."]}}